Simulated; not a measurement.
{"formula": "InSn2S4", "space_group": "Cmmm", "property": "orbital make-up of the electronic states", "method": {"name": "r²SCAN, with Löwdin's projections of the states", "program": "our DFT code", "known_error": "In our tests on 61 crystals, our DFT code and VASP agreed within 0.05 eV on a centre and 1 point on a share nine times in ten, but another choice of orbitals often changes a share by 10 to 60% of itself, and typically moves a centre by 0.1 eV, or by 0.3 for an early metal's d and 0.7 for a metal's p."}, "notes": ["Our DFT code projects the states on free atoms' orbitals, made orthogonal by Löwdin's method, and our own script averages over energy, so counts and shares are approximate.", "A shell's centre is the mean energy of the middle 80% of its filled states, over all its element's atoms, and its marks are the means around their 10% and 90% points. Its count includes its share of the bonds, so a formally empty shell has one too.", "Energies are from the Fermi level, and states are counted down to −17 eV. A shell may have gaps between its marks, so its centre is a mean and needn't be a level. Weight in a distant band can pull a mark far out, and the centre too.", "Densities of states are of both spins, and are converged to about 5%, except beside narrow peaks and in dips. Those at the Fermi level are averaged over about 0.1 eV, so beside a steep edge they take in its tail.", "The rest of the states lies in shells that aren't named, such as most elements' outer s, or in no orbital, as between the atoms.", "These states are calculated without spin–orbit coupling, which would split In 5p and Sn 5p."], "values": {"filled_shells": {"In 5s": {"electrons_per_atom": 0.9, "centre_eV": -6.63, "lower_mark_eV": -13.3, "upper_mark_eV": -4.9}, "In 5p": {"electrons_per_atom": 1.5, "centre_eV": null, "lower_mark_eV": null, "upper_mark_eV": -2.6}, "Sn 5s": {"electrons_per_atom": 1.7, "centre_eV": -6.09, "lower_mark_eV": -10.5, "upper_mark_eV": -0.7}, "Sn 5p": {"electrons_per_atom": 1.7, "centre_eV": null, "lower_mark_eV": null, "upper_mark_eV": -1.5}, "S 3p": {"electrons_per_atom": 4.6, "centre_eV": -3.28, "lower_mark_eV": -6.4, "upper_mark_eV": -1.4}}, "states_at_the_fermi_level_per_eV_per_atom": 0.26, "mean_states_per_eV_per_atom_in_ranges_from_the_fermi_level": {"−1.5 to 0 eV": 0.26, "−0.3 to 0 eV": 0.29, "0 to 0.3 eV": 0.22, "0 to 1.5 eV": 0.12}, "shares_at_the_fermi_level_percent": {"S 3p": 48, "Sn 5s": 29, "Sn 5p": 16, "the rest": 6}, "states_at_the_fermi_level_per_eV_per_atom_of_its_element": {"In 5s": 0.007, "In 5p": 0.004, "Sn 5s": 0.26, "Sn 5p": 0.14, "S 3p": 0.21}}, "structure": {"cell": {"a": 8.021, "b": 10.921, "c": 3.864}, "sites": [["In", "2a", 0, 0, 0], ["Sn", "4f", 0.25, 0.25, 0.5], ["S", "4h", 0.2261, 0, 0.5], ["S", "4i", 0, 0.2465, 0]], "relaxed_in": "r²SCAN", "starting_structure": "a calculated one from the Alexandria database"}, "ground_state": {"method": "r²SCAN", "program": "our DFT code", "energy_above_hull_meV_per_atom": 58, "magnetic_order": "none"}, "notes_on_the_results": {"notes": ["Part of In 5p lies far down, among the s bands, which pull its lower mark down to −13.8 eV, and can pull its centre too, which comes out at −7.00 eV, so neither is given as a value.", "Part of Sn 5p lies far down, among the s bands, which pull its lower mark down to −13.5 eV, and can pull its centre too, which comes out at −5.50 eV, so neither is given as a value.", "Within 1.5 eV of the Fermi level the density of states, per eV and atom and averaged over about 0.1 eV, is highest (0.84) at the lower end of that range. Within 1.5 eV of the Fermi level it is lowest (0.026) at +1.00 eV."]}, "run_times": {"this_property": ["Our DFT code, r²SCAN single point with density of states (7 atoms, 324 k-points, 1,700-point k-mesh for the density of states): 13 s on 16 vCPUs (AMD EPYC)."]}}